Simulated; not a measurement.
{"material": "Pd on β-Ga₂O₃(001)", "family": "contacts to zinc oxide and gallium oxide", "design": {"semiconductor": "beta-Ga2O3", "face": "(001)", "contact": "Pd"}, "name": "Pd on β-Ga₂O₃(001)", "semiconductor": "beta-Ga2O3", "semiconductor_face": "(001)", "contact": "Pd", "contact_structure": "fcc", "contact_space_group": "Fm-3m", "spin": "none, so any magnetic order is left out", "terminating_element": null, "segregated_element": null, "method": "Periodic cells of alternating semiconductor and contact, each with two interfaces and its own orientation of the contact, which takes the strain. The learned potential PET-MAD chose each cell's endings and arrangement. The DFT code then relaxed all but the semiconductor's middle in r²SCAN (PAW, 480 eV). A barrier joins r²SCAN's Fermi level to the bulk's HSE06 band edges through the electrostatic potential in that middle. It and the interface energy are means of the cell's two interfaces. The interface energy is against the bulk semiconductor and the strained contact, whose strain energy is the learned potential's, at the chemical potentials given, which are in the middle of any range that is left free, and against the pure element for any added atoms. That with no reservoir has each cell at the potentials that favour it least, of those that the two crystals allow. A relaxation has settled once its forces are under 0.12 eV/Å and the next step promises under 0.03 eV, or once they are under 0.35 eV/Å and two steps have gained under 0.03 eV.", "check_against_measurements": {"summary": "This method failed its comparison with measurements on such contacts. Against published electron barriers of 28 contacts on ZnO and β-Ga₂O₃, it was 0.57 eV off (root mean square), and 0.28 eV too low on average. The difference between two contacts was 0.75 eV off, which is worse than the 0.25 eV of predicting none, as it makes barriers vary with the metal far more than measured ones do. Compounds and interface energies are unchecked. That comparison came before the search was made to favour stoichiometric faces, and a rerun of most of its cases was still worse than predicting none. The calculated gaps of ZnO and β-Ga₂O₃ are only 2.50 and 4.19 eV, against a measured 3.35 (as quoted in Allen's thesis, University of Canterbury, 2008) and 4.88 (as quoted by Mock et al., Physical Review B 96, 245205, 2017), so hole barriers are probably too low. So these values are this method's, and aren't known to be a real contact's.", "properties": {}}, "notes": ["every interface is clean and at 0 K; the search lets the outer 3 to 4 Å of each crystal mix, which for a reactive metal can take up most or all of the contact, as that may be only 11 Å thick", "the search is short and can miss the lowest arrangement, and the barriers have no image lowering or band bending", "the k-mesh is shifted to leave out the zone's centre, so states at a band's very edge aren't sampled; a negative barrier means that the Fermi level lies in the band, and its size is rough", "in choosing the cells, any more or less O than a stoichiometric face has was priced at whichever end of the semiconductor's range of chemical potentials favours it least"], "caution": "Some of these results are doubtful; see the notes after them.", "electron_barrier_eV": 1.42, "hole_barrier_eV": 2.77, "hse06_band_gap_eV": 4.19, "interface_energy_J_per_m2": 1.77, "interface_energy_with_no_reservoir_J_per_m2": 1.77, "values_are": "means over the cells", "cells_without_a_result": 0, "barrier_standard_error_eV": 0.14, "barrier_standard_error_is": "from the 0.27 eV by which such a contact's cells usually scatter", "chemical_potentials_against_the_elements_eV": {"Ga": -2.61, "O": -1.74, "Pd": 0.0}, "cells": [{"contact_face": "(111)", "contact_strains_percent": [4.5, -2.1], "area_angstrom2": 74.5, "formula": "Ga64O96Pd66", "electron_barrier_eV": 1.42, "hole_barrier_eV": 2.77, "interface_energy_J_per_m2": 1.73, "k_mesh": [4, 4, 1], "largest_force_eV_per_angstrom": 0.108, "relaxation_settled": true, "thickest_mixed_layer_angstrom": 0.0, "contact_atoms": 66, "contact_atoms_over_3.6_angstrom_from_the_semiconductors": 44, "structure_from_the_learned_potential": {"lattice_angstrom": [[4.557, 6.128, 0.0], [-7.596, 6.128, 0.0], [-3.135, 3.925, 36.11]], "species": ["Pd", "Pd", "Pd", "Pd", "Pd", "Pd", "Pd", "Pd", "Pd", "Pd", "Pd", "Pd", "Pd", "Pd", "Pd", "Pd", "Pd", "Pd", "Pd", "Pd", "Pd", "Pd", "O", "O", "O", "O", "Ga", "Ga", "Ga", "Ga", "O", "O", "O", "O", "Ga", "Ga", "Ga", "Ga", "O", "O", "O", "O", "O", "O", "O", "O", "Ga", "Ga", "Ga", "Ga", "O", "O", "O", "O", "Ga", "Ga", "Ga", "Ga", "O", "O", "O", "O", "O", "O", "O", "O", "Ga", "Ga", "Ga", "Ga", "O", "O", "O", "O", "Ga", "Ga", "Ga", "Ga", "O", "O", "O", "O", "O", "O", "O", "O", "Ga", "Ga", "Ga", "Ga", "O", "O", "O", "O", "Ga", "Ga", "Ga", "Ga", "O", "O", "O", "O", "O", "O", "O", "O", "Ga", "Ga", "Ga", "Ga", "O", "O", "O", "O", "Ga", "Ga", "Ga", "Ga", "O", "O", "O", "O", "O", "O", "O", "O", "Ga", "Ga", "Ga", "Ga", "O", "O", "O", "O", "Ga", "Ga", "Ga", "Ga", "O", "O", "O", "O", "O", "O", "O", "O", "Ga", "Ga", "Ga", "Ga", "O", "O", "O", "O", "Ga", "Ga", "Ga", "Ga", "O", "O", "O", "O", "O", "O", "O", "O", "Ga", "Ga", "Ga", "Ga", "O", "O", "O", "O", "Ga", "Ga", "Ga", "Ga", "O", "O", "O", "O", "Pd", "Pd", "Pd", "Pd", "Pd", "Pd", "Pd", "Pd", "Pd", "Pd", "Pd", "Pd", "Pd", "Pd", "Pd", "Pd", "Pd", "Pd", "Pd", "Pd", "Pd", "Pd", "Pd", "Pd", "Pd", "Pd", "Pd", "Pd", "Pd", "Pd", "Pd", "Pd", "Pd", "Pd", "Pd", "Pd", "Pd", "Pd", "Pd", "Pd", "Pd", "Pd", "Pd", "Pd"], "cartesian_positions_angstrom": [[-4.091, 5.403, -14.76], [-1.478, 1.541, -14.761], [-1.713, 7.055, -14.751], [-1.875, 9.85, -14.726], [0.584, 8.723, -14.726], [3.29, 4.84, -14.716], [-6.614, 6.503, -14.726], [0.89, 3.213, -14.702], [-4.24, 8.156, -14.712], [0.801, 5.929, -14.651], [-1.571, 4.328, -14.634], [0.107, 1.889, -12.558], [-2.596, 8.394, -12.551], [-5.087, 6.844, -12.545], [2.46, 6.244, -12.538], [-0.05, 7.39, -12.515], [-2.59, 5.654, -12.502], [-4.83, 4.003, -12.494], [-2.361, 2.937, -12.489], [2.496, 3.496, -12.484], [-2.727, 11.12, -12.29], [-0.04, 4.585, -12.05], [-6.055, 6.227, -10.708], [-0.02, 6.315, -10.688], [-3.009, 6.218, -10.607], [2.992, 6.245, -10.601], [-3.063, 9.555, -10.258], [1.508, 3.402, -10.192], [-1.464, 3.41, -10.174], [-0.006, 9.52, -10.168], [0.02, 2.331, -9.865], [-3.019, 2.414, -9.855], [-1.546, 8.534, -9.848], [-4.556, 8.515, -9.844], [0.008, 0.435, -9.509], [-4.556, 6.581, -9.495], [-1.529, 6.616, -9.471], [1.51, 6.613, -9.463], [-3.044, 10.818, -8.85], [1.49, 4.686, -8.825], [-1.493, 4.689, -8.817], [-4.556, 4.683, -8.814], [-6.073, 6.739, -8.115], [-0.001, 6.768, -8.112], [-3.04, 6.748, -8.092], [3.034, 6.742, -8.089], [3.033, 4.845, -7.42], [-1.519, 10.969, -7.418], [-3.036, 4.847, -7.411], [-0.0, 4.837, -7.413], [-0.0, 2.928, -7.104], [-3.035, 2.94, -7.096], [-4.564, 9.069, -7.098], [-1.52, 9.067, -7.094], [-6.077, 8.07, -6.797], [-3.043, 8.086, -6.79], [-1.518, 1.945, -6.786], [0.0, 8.087, -6.784], [-3.039, 11.336, -6.269], [-4.558, 5.214, -6.262], [1.514, 5.215, -6.264], [-1.515, 5.217, -6.263], [0.0, 7.605, -5.022], [-1.52, 1.476, -5.02], [-3.039, 7.609, -5.024], [-6.077, 7.605, -5.027], [-3.038, 10.878, -4.484], [-4.557, 4.751, -4.484], [1.519, 4.751, -4.484], [-1.519, 4.751, -4.484], [0.0, 3.757, -4.196], [-4.557, 9.885, -4.196], [-3.038, 3.757, -4.196], [-1.519, 9.885, -4.196], [0.0, 1.848, -3.866], [-4.557, 7.976, -3.866], [1.519, 7.976, -3.866], [-1.519, 7.976, -3.866], [-3.038, 12.213, -3.178], [-4.557, 6.085, -3.178], [1.519, 6.085, -3.178], [-1.519, 6.085, -3.178], [0.0, 8.141, -2.462], [-1.519, 2.013, -2.462], [-3.038, 8.141, -2.462], [-6.076, 8.141, -2.462], [0.0, 6.251, -1.775], [3.038, 6.251, -1.775], [-3.038, 6.251, -1.775], [-6.076, 6.251, -1.775], [0.0, 4.341, -1.445], [3.038, 4.341, -1.445], [-3.038, 4.341, -1.445], [-1.519, 10.469, -1.445], [0.0, 9.476, -1.156], [-1.519, 3.348, -1.156], [-3.038, 9.476, -1.156], [1.519, 3.348, -1.156], [0.0, 0.476, -0.616], [-4.557, 6.604, -0.616], [1.519, 6.604, -0.616], [-1.519, 6.604, -0.616], [0.0, 9.008, 0.616], [-1.519, 2.88, 0.616], [-3.038, 9.008, 0.616], [1.519, 2.88, 0.616], [0.0, 0.008, 1.156], [-4.557, 6.136, 1.156], [1.519, 6.136, 1.156], [-1.519, 6.136, 1.156], [0.0, 5.143, 1.445], [3.038, 5.143, 1.445], [-3.038, 5.143, 1.445], [-6.076, 5.143, 1.445], [0.0, 3.233, 1.775], [-4.557, 9.361, 1.775], [-3.038, 3.233, 1.775], [-1.519, 9.361, 1.775], [0.0, 1.343, 2.462], [-4.557, 7.471, 2.462], [1.519, 7.471, 2.462], [-1.519, 7.471, 2.462], [0.0, 9.527, 3.178], [-1.519, 3.399, 3.178], [-3.038, 9.527, 3.178], [1.519, 3.399, 3.178], [0.0, 7.636, 3.866], [-1.519, 1.509, 3.866], [-3.038, 7.636, 3.866], [-6.076, 7.636, 3.866], [0.0, 5.727, 4.196], [3.038, 5.727, 4.196], [-3.038, 5.727, 4.196], [-6.076, 5.727, 4.196], [-4.557, 4.734, 4.484], [-1.519, 4.734, 4.484], [-3.038, 10.861, 4.484], [1.519, 4.734, 4.484], [0.0, 1.881, 5.027], [-4.557, 8.01, 5.019], [1.52, 8.005, 5.024], [-1.519, 8.009, 5.022], [-4.562, 4.269, 6.264], [-1.518, 4.27, 6.262], [-3.034, 10.399, 6.265], [1.518, 4.279, 6.27], [-1.518, 7.524, 6.783], [-4.557, 7.54, 6.785], [1.525, 7.527, 6.79], [0.001, 1.415, 6.797], [0.002, 6.545, 7.094], [-3.041, 6.545, 7.093], [3.045, 6.543, 7.096], [-6.076, 6.557, 7.104], [-1.52, 10.776, 7.414], [-3.041, 4.637, 7.41], [-0.002, 4.643, 7.419], [3.042, 4.639, 7.42], [-4.555, 8.87, 8.089], [-3.038, 2.738, 8.092], [-1.519, 8.844, 8.11], [-0.004, 2.744, 8.115], [-1.522, 4.801, 8.814], [-4.586, 4.795, 8.817], [-3.012, 10.926, 8.824], [1.522, 4.794, 8.852], [-3.031, 9.0, 9.461], [0.006, 8.996, 9.473], [-1.524, 2.904, 9.495], [1.508, 2.919, 9.508], [3.038, 7.099, 9.84], [-3.056, 7.071, 9.848], [0.029, 7.078, 9.85], [-6.096, 7.152, 9.868], [-1.512, 6.095, 10.165], [-4.609, 6.078, 10.17], [-3.028, 12.211, 10.19], [1.547, 6.058, 10.257], [-4.512, 9.366, 10.598], [-3.072, 3.274, 10.606], [-1.504, 9.294, 10.691], [-0.026, 3.255, 10.71], [-1.49, 11.023, 12.053], [1.188, 4.48, 12.291], [3.566, 5.976, 12.475], [-3.729, 6.536, 12.486], [-1.261, 5.477, 12.489], [-3.498, 3.816, 12.503], [-1.483, 8.221, 12.516], [-4.001, 9.358, 12.536], [-1.0, 2.633, 12.543], [1.064, 7.205, 12.549], [-6.196, 7.585, 12.558], [-4.523, 5.149, 14.636], [-2.337, 9.678, 14.652], [2.702, 7.448, 14.71], [-6.985, 6.266, 14.702], [2.77, 4.638, 14.714], [0.52, 2.974, 14.725], [-2.122, 6.885, 14.724], [0.337, 5.755, 14.727], [0.176, 8.549, 14.748], [-4.616, 7.937, 14.759], [-2.002, 4.076, 14.759], [-2.93, 5.465, 16.924], [-0.429, 4.347, 16.941], [2.058, 3.223, 16.95], [-0.719, 9.931, 16.92], [-2.787, 2.674, 16.96], [-0.293, 1.556, 16.943], [-5.412, 6.561, 16.944], [-0.568, 7.132, 16.966], [1.918, 6.023, 16.936], [-3.204, 11.022, 16.921], [-3.044, 8.252, 16.952], [-3.693, 4.054, 19.16], [-1.208, 2.928, 19.17], [1.295, 1.812, 19.186], [-1.47, 8.511, 19.19], [1.004, 7.382, 19.172], [3.49, 6.273, 19.145], [-6.187, 5.153, 19.16], [-1.343, 5.72, 19.167], [1.151, 4.602, 19.149], [-3.955, 9.601, 19.191], [-3.819, 6.844, 19.167]]}, "structure_relaxed_in_r2scan": {"lattice_angstrom": [[4.557, 6.128, 0.0], [-7.596, 6.128, 0.0], [-3.152, 3.881, 36.089]], "species": ["Pd", "Pd", "Pd", "Pd", "Pd", "Pd", "Pd", "Pd", "Pd", "Pd", "Pd", "Pd", "Pd", "Pd", "Pd", "Pd", "Pd", "Pd", "Pd", "Pd", "Pd", "Pd", "O", "O", "O", "O", "Ga", "Ga", "Ga", "Ga", "O", "O", "O", "O", "Ga", "Ga", "Ga", "Ga", "O", "O", "O", "O", "O", "O", "O", "O", "Ga", "Ga", "Ga", "Ga", "O", "O", "O", "O", "Ga", "Ga", "Ga", "Ga", "O", "O", "O", "O", "O", "O", "O", "O", "Ga", "Ga", "Ga", "Ga", "O", "O", "O", "O", "Ga", "Ga", "Ga", "Ga", "O", "O", "O", "O", "O", "O", "O", "O", "Ga", "Ga", "Ga", "Ga", "O", "O", "O", "O", "Ga", "Ga", "Ga", "Ga", "O", "O", "O", "O", "O", "O", "O", "O", "Ga", "Ga", "Ga", "Ga", "O", "O", "O", "O", "Ga", "Ga", "Ga", "Ga", "O", "O", "O", "O", "O", "O", "O", "O", "Ga", "Ga", "Ga", "Ga", "O", "O", "O", "O", "Ga", "Ga", "Ga", "Ga", "O", "O", "O", "O", "O", "O", "O", "O", "Ga", "Ga", "Ga", "Ga", "O", "O", "O", "O", "Ga", "Ga", "Ga", "Ga", "O", "O", "O", "O", "O", "O", "O", "O", "Ga", "Ga", "Ga", "Ga", "O", "O", "O", "O", "Ga", "Ga", "Ga", "Ga", "O", "O", "O", "O", "Pd", "Pd", "Pd", "Pd", "Pd", "Pd", "Pd", "Pd", "Pd", "Pd", "Pd", "Pd", "Pd", "Pd", "Pd", "Pd", "Pd", "Pd", "Pd", "Pd", "Pd", "Pd", "Pd", "Pd", "Pd", "Pd", "Pd", "Pd", "Pd", "Pd", "Pd", "Pd", "Pd", "Pd", "Pd", "Pd", "Pd", "Pd", "Pd", "Pd", "Pd", "Pd", "Pd", "Pd"], "cartesian_positions_angstrom": [[-4.06, 5.436, -14.757], [-1.452, 1.559, -14.752], [-1.708, 7.1, -14.748], [-1.856, 9.888, -14.711], [0.6, 8.744, -14.732], [3.318, 4.872, -14.702], [-6.591, 6.535, -14.709], [0.914, 3.248, -14.671], [-4.228, 8.196, -14.702], [0.813, 5.975, -14.661], [-1.528, 4.37, -14.632], [0.143, 1.92, -12.516], [-2.552, 8.442, -12.552], [-5.052, 6.894, -12.534], [2.477, 6.259, -12.533], [-0.026, 7.409, -12.503], [-2.575, 5.681, -12.489], [-4.777, 4.025, -12.504], [-2.321, 2.955, -12.527], [2.554, 3.532, -12.456], [-2.653, 11.189, -12.257], [-0.001, 4.616, -12.042], [-6.086, 6.235, -10.697], [-0.022, 6.305, -10.683], [-3.022, 6.248, -10.605], [2.99, 6.262, -10.586], [-3.091, 9.538, -10.263], [1.494, 3.406, -10.206], [-1.491, 3.405, -10.209], [-0.018, 9.508, -10.176], [0.003, 2.334, -9.864], [-3.036, 2.408, -9.823], [-1.56, 8.526, -9.846], [-4.584, 8.499, -9.82], [-0.011, 0.443, -9.488], [-4.569, 6.573, -9.495], [-1.536, 6.612, -9.467], [1.505, 6.614, -9.46], [-3.057, 10.808, -8.846], [1.488, 4.687, -8.818], [-1.507, 4.685, -8.825], [-4.568, 4.682, -8.817], [-6.085, 6.739, -8.109], [-0.009, 6.766, -8.107], [-3.046, 6.745, -8.087], [3.027, 6.745, -8.076], [3.028, 4.845, -7.425], [-1.526, 10.97, -7.426], [-3.041, 4.849, -7.419], [-0.004, 4.839, -7.423], [-0.003, 2.932, -7.102], [-3.04, 2.946, -7.084], [-4.566, 9.071, -7.088], [-1.524, 9.069, -7.094], [-6.08, 8.076, -6.8], [-3.046, 8.09, -6.793], [-1.523, 1.957, -6.786], [-0.003, 8.093, -6.787], [-3.043, 11.324, -6.268], [-4.563, 5.202, -6.263], [1.509, 5.206, -6.262], [-1.518, 5.204, -6.264], [-0.001, 7.616, -5.023], [-1.52, 1.488, -5.019], [-3.039, 7.619, -5.024], [-6.078, 7.616, -5.026], [-3.038, 10.878, -4.484], [-4.557, 4.751, -4.484], [1.519, 4.751, -4.484], [-1.519, 4.751, -4.484], [0.0, 3.757, -4.196], [-4.557, 9.885, -4.196], [-3.038, 3.757, -4.196], [-1.519, 9.885, -4.196], [0.0, 1.848, -3.866], [-4.557, 7.976, -3.866], [1.519, 7.976, -3.866], [-1.519, 7.976, -3.866], [-3.038, 12.213, -3.178], [-4.557, 6.085, -3.178], [1.519, 6.085, -3.178], [-1.519, 6.085, -3.178], [0.0, 8.141, -2.462], [-1.519, 2.013, -2.462], [-3.038, 8.141, -2.462], [-6.076, 8.141, -2.462], [0.0, 6.251, -1.775], [3.038, 6.251, -1.775], [-3.038, 6.251, -1.775], [-6.076, 6.251, -1.775], [0.0, 4.341, -1.445], [3.038, 4.341, -1.445], [-3.038, 4.341, -1.445], [-1.519, 10.469, -1.445], [0.0, 9.476, -1.156], [-1.519, 3.348, -1.156], [-3.038, 9.476, -1.156], [1.519, 3.348, -1.156], [0.0, 0.476, -0.616], [-4.557, 6.604, -0.616], [1.519, 6.604, -0.616], [-1.519, 6.604, -0.616], [0.0, 9.008, 0.616], [-1.519, 2.88, 0.616], [-3.038, 9.008, 0.616], [1.519, 2.88, 0.616], [0.0, 0.008, 1.156], [-4.557, 6.136, 1.156], [1.519, 6.136, 1.156], [-1.519, 6.136, 1.156], [0.0, 5.143, 1.445], [3.038, 5.143, 1.445], [-3.038, 5.143, 1.445], [-6.076, 5.143, 1.445], [0.0, 3.233, 1.775], [-4.557, 9.361, 1.775], [-3.038, 3.233, 1.775], [-1.519, 9.361, 1.775], [0.0, 1.343, 2.462], [-4.557, 7.471, 2.462], [1.519, 7.471, 2.462], [-1.519, 7.471, 2.462], [0.0, 9.527, 3.178], [-1.519, 3.399, 3.178], [-3.038, 9.527, 3.178], [1.519, 3.399, 3.178], [0.0, 7.636, 3.866], [-1.519, 1.509, 3.866], [-3.038, 7.636, 3.866], [-6.076, 7.636, 3.866], [0.0, 5.727, 4.196], [3.038, 5.727, 4.196], [-3.038, 5.727, 4.196], [-6.076, 5.727, 4.196], [-4.557, 4.734, 4.484], [-1.519, 4.734, 4.484], [-3.038, 10.861, 4.484], [1.519, 4.734, 4.484], [0.001, 1.869, 5.026], [-4.557, 7.997, 5.019], [1.519, 7.994, 5.024], [-1.518, 7.997, 5.023], [-4.559, 4.282, 6.265], [-1.514, 4.284, 6.263], [-3.029, 10.408, 6.263], [1.523, 4.29, 6.268], [-1.517, 7.522, 6.788], [-4.555, 7.53, 6.786], [1.526, 7.526, 6.794], [0.003, 1.412, 6.801], [0.004, 6.546, 7.094], [-3.037, 6.541, 7.085], [3.046, 6.544, 7.088], [-6.075, 6.555, 7.102], [-1.516, 10.776, 7.424], [-3.036, 4.638, 7.42], [0.007, 4.645, 7.426], [3.048, 4.642, 7.425], [-4.548, 8.871, 8.077], [-3.032, 2.742, 8.088], [-1.512, 8.849, 8.108], [0.006, 2.749, 8.11], [-1.51, 4.805, 8.818], [-4.572, 4.802, 8.826], [-3.01, 10.929, 8.818], [1.537, 4.807, 8.847], [-3.026, 9.002, 9.46], [0.014, 9.003, 9.469], [-1.51, 2.914, 9.497], [1.528, 2.916, 9.489], [3.063, 7.116, 9.821], [-3.043, 7.079, 9.824], [0.039, 7.09, 9.848], [-6.082, 7.154, 9.864], [-1.503, 6.107, 10.177], [-4.588, 6.082, 10.21], [-3.015, 12.209, 10.207], [1.569, 6.077, 10.266], [-4.511, 9.354, 10.586], [-3.057, 3.24, 10.607], [-1.5, 9.311, 10.685], [0.007, 3.253, 10.699], [-1.525, 11.001, 12.043], [1.124, 4.428, 12.259], [3.514, 5.958, 12.457], [-3.764, 6.536, 12.529], [-1.308, 5.466, 12.506], [-3.509, 3.809, 12.49], [-1.502, 8.21, 12.505], [-4.006, 9.359, 12.535], [-1.034, 2.596, 12.537], [1.024, 7.175, 12.554], [-6.229, 7.569, 12.519], [-4.558, 5.124, 14.634], [-2.342, 9.647, 14.663], [2.699, 7.425, 14.706], [-7.001, 6.246, 14.674], [2.75, 4.622, 14.704], [0.505, 2.959, 14.711], [-2.128, 6.878, 14.734], [0.327, 5.733, 14.715], [0.18, 8.521, 14.75], [-4.633, 7.935, 14.755], [-2.026, 4.057, 14.76], [-2.938, 5.451, 16.917], [-0.431, 4.338, 16.932], [2.054, 3.214, 16.939], [-0.718, 9.911, 16.918], [-2.783, 2.662, 16.959], [-0.291, 1.552, 16.929], [-5.416, 6.549, 16.932], [-0.58, 7.12, 16.968], [1.913, 6.02, 16.923], [-3.207, 11.012, 16.901], [-3.053, 8.243, 16.955], [-3.695, 4.038, 19.153], [-1.21, 2.914, 19.161], [1.298, 1.801, 19.175], [-1.472, 8.495, 19.191], [1.004, 7.359, 19.17], [3.497, 6.26, 19.124], [-6.183, 5.137, 19.136], [-1.35, 5.7, 19.163], [1.142, 4.59, 19.134], [-3.961, 9.596, 19.174], [-3.82, 6.831, 19.16]]}}, {"contact_face": "(111)", "contact_strains_percent": [4.5, -2.1], "area_angstrom2": 74.5, "formula": "Ga64O96Pd66", "electron_barrier_eV": 1.42, "hole_barrier_eV": 2.76, "interface_energy_J_per_m2": 1.72, "k_mesh": [4, 4, 1], "largest_force_eV_per_angstrom": 0.105, "relaxation_settled": true, "thickest_mixed_layer_angstrom": 0.0, "contact_atoms": 66, "contact_atoms_over_3.6_angstrom_from_the_semiconductors": 44, "structure_from_the_learned_potential": {"lattice_angstrom": [[4.557, 6.128, 0.0], [-7.596, 6.128, 0.0], [1.623, 0.037, 36.101]], "species": ["Pd", "Pd", "Pd", "Pd", "Pd", "Pd", "Pd", "Pd", "Pd", "Pd", "Pd", "Pd", "Pd", "Pd", "Pd", "Pd", "Pd", "Pd", "Pd", "Pd", "Pd", "Pd", "O", "O", "O", "O", "Ga", "Ga", "Ga", "Ga", "O", "O", "O", "O", "Ga", "Ga", "Ga", "Ga", "O", "O", "O", "O", "O", "O", "O", "O", "Ga", "Ga", "Ga", "Ga", "O", "O", "O", "O", "Ga", "Ga", "Ga", "Ga", "O", "O", "O", "O", "O", "O", "O", "O", "Ga", "Ga", "Ga", "Ga", "O", "O", "O", "O", "Ga", "Ga", "Ga", "Ga", "O", "O", "O", "O", "O", "O", "O", "O", "Ga", "Ga", "Ga", "Ga", "O", "O", "O", "O", "Ga", "Ga", "Ga", "Ga", "O", "O", "O", "O", "O", "O", "O", "O", "Ga", "Ga", "Ga", "Ga", "O", "O", "O", "O", "Ga", "Ga", "Ga", "Ga", "O", "O", "O", "O", "O", "O", "O", "O", "Ga", "Ga", "Ga", "Ga", "O", "O", "O", "O", "Ga", "Ga", "Ga", "Ga", "O", "O", "O", "O", "O", "O", "O", "O", "Ga", "Ga", "Ga", "Ga", "O", "O", "O", "O", "Ga", "Ga", "Ga", "Ga", "O", "O", "O", "O", "O", "O", "O", "O", "Ga", "Ga", "Ga", "Ga", "O", "O", "O", "O", "Ga", "Ga", "Ga", "Ga", "O", "O", "O", "O", "Pd", "Pd", "Pd", "Pd", "Pd", "Pd", "Pd", "Pd", "Pd", "Pd", "Pd", "Pd", "Pd", "Pd", "Pd", "Pd", "Pd", "Pd", "Pd", "Pd", "Pd", "Pd", "Pd", "Pd", "Pd", "Pd", "Pd", "Pd", "Pd", "Pd", "Pd", "Pd", "Pd", "Pd", "Pd", "Pd", "Pd", "Pd", "Pd", "Pd", "Pd", "Pd", "Pd", "Pd"], "cartesian_positions_angstrom": [[-5.813, 8.264, -14.746], [-3.2, 4.304, -14.758], [1.547, 7.64, -14.733], [-0.509, 0.441, -14.719], [-0.943, 8.72, -14.749], [-3.389, 7.092, -14.743], [-5.691, 5.401, -14.748], [-0.688, 3.262, -14.667], [-0.901, 5.959, -14.663], [1.606, 4.908, -14.644], [-3.437, 9.927, -14.656], [-5.001, 6.856, -12.568], [0.2, 1.918, -12.529], [2.524, 6.304, -12.532], [-2.542, 8.42, -12.548], [-0.03, 7.393, -12.526], [-2.572, 5.678, -12.505], [-4.785, 4.005, -12.508], [-2.315, 2.958, -12.498], [2.531, 3.546, -12.462], [-2.65, 11.149, -12.274], [-0.024, 4.606, -12.059], [-6.079, 6.253, -10.727], [0.001, 6.324, -10.691], [-2.999, 6.173, -10.593], [2.992, 6.244, -10.587], [-3.061, 9.556, -10.258], [1.51, 3.407, -10.188], [-0.008, 9.515, -10.18], [-1.468, 3.414, -10.173], [-4.554, 8.504, -9.864], [0.02, 2.342, -9.859], [-1.547, 8.527, -9.853], [-3.02, 2.422, -9.838], [-4.558, 6.571, -9.507], [0.004, 0.444, -9.502], [-1.522, 6.612, -9.472], [1.513, 6.621, -9.454], [-3.044, 10.816, -8.85], [1.495, 4.687, -8.819], [-4.568, 4.682, -8.823], [-1.485, 4.691, -8.812], [-6.074, 6.741, -8.123], [0.0, 6.769, -8.109], [-3.042, 6.744, -8.095], [3.035, 6.746, -8.084], [3.033, 4.844, -7.419], [-1.52, 10.967, -7.422], [-3.037, 4.849, -7.411], [0.001, 4.836, -7.41], [-4.563, 9.066, -7.104], [0.002, 2.928, -7.099], [-3.035, 2.944, -7.09], [-1.523, 9.065, -7.097], [-6.076, 8.067, -6.799], [-3.044, 8.082, -6.792], [-1.518, 1.95, -6.782], [-0.0, 8.09, -6.783], [-3.038, 11.334, -6.27], [-4.56, 5.213, -6.264], [1.515, 5.216, -6.263], [-1.516, 5.22, -6.262], [0.0, 7.605, -5.022], [-1.52, 1.476, -5.018], [-3.039, 7.609, -5.024], [-6.076, 7.604, -5.028], [-3.038, 10.878, -4.484], [-4.557, 4.751, -4.484], [1.519, 4.751, -4.484], [-1.519, 4.751, -4.484], [0.0, 3.757, -4.196], [-4.557, 9.885, -4.196], [-3.038, 3.757, -4.196], [-1.519, 9.885, -4.196], [0.0, 1.848, -3.866], [-4.557, 7.976, -3.866], [1.519, 7.976, -3.866], [-1.519, 7.976, -3.866], [-3.038, 12.213, -3.178], [-4.557, 6.085, -3.178], [1.519, 6.085, -3.178], [-1.519, 6.085, -3.178], [0.0, 8.141, -2.462], [-1.519, 2.013, -2.462], [-3.038, 8.141, -2.462], [-6.076, 8.141, -2.462], [0.0, 6.251, -1.775], [3.038, 6.251, -1.775], [-3.038, 6.251, -1.775], [-6.076, 6.251, -1.775], [0.0, 4.341, -1.445], [3.038, 4.341, -1.445], [-3.038, 4.341, -1.445], [-1.519, 10.469, -1.445], [0.0, 9.476, -1.156], [-1.519, 3.348, -1.156], [-3.038, 9.476, -1.156], [1.519, 3.348, -1.156], [0.0, 0.476, -0.616], [-4.557, 6.604, -0.616], [1.519, 6.604, -0.616], [-1.519, 6.604, -0.616], [0.0, 9.008, 0.616], [-1.519, 2.88, 0.616], [-3.038, 9.008, 0.616], [1.519, 2.88, 0.616], [0.0, 0.008, 1.156], [-4.557, 6.136, 1.156], [1.519, 6.136, 1.156], [-1.519, 6.136, 1.156], [0.0, 5.143, 1.445], [3.038, 5.143, 1.445], [-3.038, 5.143, 1.445], [-6.076, 5.143, 1.445], [0.0, 3.233, 1.775], [-4.557, 9.361, 1.775], [-3.038, 3.233, 1.775], [-1.519, 9.361, 1.775], [0.0, 1.343, 2.462], [-4.557, 7.471, 2.462], [1.519, 7.471, 2.462], [-1.519, 7.471, 2.462], [0.0, 9.527, 3.178], [-1.519, 3.399, 3.178], [-3.038, 9.527, 3.178], [1.519, 3.399, 3.178], [0.0, 7.636, 3.866], [-1.519, 1.509, 3.866], [-3.038, 7.636, 3.866], [-6.076, 7.636, 3.866], [0.0, 5.727, 4.196], [3.038, 5.727, 4.196], [-3.038, 5.727, 4.196], [-6.076, 5.727, 4.196], [-4.557, 4.734, 4.484], [-1.519, 4.734, 4.484], [-3.038, 10.861, 4.484], [1.519, 4.734, 4.484], [-0.0, 1.881, 5.022], [-4.556, 8.005, 5.024], [1.52, 8.01, 5.018], [-1.519, 8.009, 5.028], [-4.558, 4.28, 6.271], [-1.516, 4.27, 6.264], [-3.036, 10.4, 6.265], [1.514, 4.267, 6.263], [0.001, 1.394, 6.782], [1.519, 7.535, 6.782], [-4.551, 7.53, 6.792], [-1.519, 7.545, 6.798], [3.036, 6.54, 7.089], [-6.073, 6.547, 7.096], [-0.001, 6.556, 7.1], [-3.032, 6.546, 7.102], [-0.003, 4.648, 7.411], [3.036, 4.635, 7.411], [-1.519, 10.773, 7.422], [-3.034, 4.64, 7.42], [-3.037, 2.739, 8.083], [-4.555, 8.869, 8.094], [-0.001, 2.715, 8.108], [-1.522, 8.871, 8.121], [1.482, 4.795, 8.813], [-3.03, 10.93, 8.821], [-1.497, 4.797, 8.82], [-4.553, 4.795, 8.852], [-1.515, 2.863, 9.454], [1.519, 2.872, 9.472], [-0.007, 9.039, 9.502], [-3.04, 9.041, 9.506], [3.022, 7.064, 9.834], [-6.047, 7.085, 9.851], [-0.019, 7.141, 9.868], [-3.041, 7.109, 9.858], [1.472, 6.072, 10.17], [-3.029, 12.226, 10.177], [-1.512, 6.078, 10.188], [-4.532, 6.058, 10.256], [-2.993, 3.238, 10.587], [-4.6, 9.444, 10.592], [-0.003, 3.158, 10.693], [-1.522, 9.36, 10.726], [0.021, 4.871, 12.066], [-4.947, 4.453, 12.279], [-2.533, 5.927, 12.457], [-2.812, 11.599, 12.502], [2.313, 6.513, 12.495], [2.571, 3.794, 12.504], [0.031, 2.086, 12.524], [-5.051, 7.179, 12.545], [-2.527, 3.173, 12.531], [-0.199, 7.559, 12.527], [-2.591, 8.752, 12.564], [-4.161, 5.679, 14.658], [-1.61, 4.57, 14.646], [0.897, 3.519, 14.663], [0.685, 6.216, 14.669], [-1.909, 10.205, 14.746], [-1.549, 1.838, 14.729], [-4.209, 8.514, 14.739], [-6.654, 6.886, 14.746], [0.506, 9.038, 14.716], [3.198, 5.175, 14.758], [-1.786, 7.34, 14.743], [-3.378, 7.103, 16.924], [-3.502, 9.921, 16.976], [1.597, 4.896, 16.942], [-0.888, 5.987, 16.918], [-5.727, 5.46, 16.946], [3.947, 6.582, 16.971], [1.451, 7.655, 16.927], [-1.028, 8.78, 16.954], [-5.844, 8.257, 16.941], [-0.733, 3.229, 16.916], [-3.239, 4.321, 16.888], [-2.6, 8.541, 19.174], [-2.74, 11.323, 19.213], [2.351, 6.288, 19.185], [-0.133, 7.387, 19.158], [-4.949, 6.864, 19.145], [0.167, 1.861, 19.171], [-2.33, 2.935, 19.127], [-4.81, 4.056, 19.153], [2.505, 3.53, 19.183], [0.021, 4.621, 19.159], [-2.476, 5.723, 19.125]]}, "structure_relaxed_in_r2scan": {"lattice_angstrom": [[4.557, 6.128, 0.0], [-7.596, 6.128, 0.0], [1.597, -0.02, 36.08]], "species": ["Pd", "Pd", "Pd", "Pd", "Pd", "Pd", "Pd", "Pd", "Pd", "Pd", "Pd", "Pd", "Pd", "Pd", "Pd", "Pd", "Pd", "Pd", "Pd", "Pd", "Pd", "Pd", "O", "O", "O", "O", "Ga", "Ga", "Ga", "Ga", "O", "O", "O", "O", "Ga", "Ga", "Ga", "Ga", "O", "O", "O", "O", "O", "O", "O", "O", "Ga", "Ga", "Ga", "Ga", "O", "O", "O", "O", "Ga", "Ga", "Ga", "Ga", "O", "O", "O", "O", "O", "O", "O", "O", "Ga", "Ga", "Ga", "Ga", "O", "O", "O", "O", "Ga", "Ga", "Ga", "Ga", "O", "O", "O", "O", "O", "O", "O", "O", "Ga", "Ga", "Ga", "Ga", "O", "O", "O", "O", "Ga", "Ga", "Ga", "Ga", "O", "O", "O", "O", "O", "O", "O", "O", "Ga", "Ga", "Ga", "Ga", "O", "O", "O", "O", "Ga", "Ga", "Ga", "Ga", "O", "O", "O", "O", "O", "O", "O", "O", "Ga", "Ga", "Ga", "Ga", "O", "O", "O", "O", "Ga", "Ga", "Ga", "Ga", "O", "O", "O", "O", "O", "O", "O", "O", "Ga", "Ga", "Ga", "Ga", "O", "O", "O", "O", "Ga", "Ga", "Ga", "Ga", "O", "O", "O", "O", "O", "O", "O", "O", "Ga", "Ga", "Ga", "Ga", "O", "O", "O", "O", "Ga", "Ga", "Ga", "Ga", "O", "O", "O", "O", "Pd", "Pd", "Pd", "Pd", "Pd", "Pd", "Pd", "Pd", "Pd", "Pd", "Pd", "Pd", "Pd", "Pd", "Pd", "Pd", "Pd", "Pd", "Pd", "Pd", "Pd", "Pd", "Pd", "Pd", "Pd", "Pd", "Pd", "Pd", "Pd", "Pd", "Pd", "Pd", "Pd", "Pd", "Pd", "Pd", "Pd", "Pd", "Pd", "Pd", "Pd", "Pd", "Pd", "Pd"], "cartesian_positions_angstrom": [[-5.788, 8.297, -14.735], [-3.176, 4.343, -14.77], [1.559, 7.674, -14.727], [-0.478, 0.498, -14.708], [-0.936, 8.749, -14.733], [-3.368, 7.115, -14.744], [-5.675, 5.444, -14.75], [-0.657, 3.302, -14.656], [-0.856, 5.987, -14.66], [1.653, 4.942, -14.646], [-3.411, 9.965, -14.632], [-4.969, 6.87, -12.562], [0.231, 1.936, -12.486], [2.549, 6.335, -12.519], [-2.539, 8.434, -12.54], [-0.027, 7.411, -12.498], [-2.542, 5.707, -12.504], [-4.751, 4.036, -12.527], [-2.29, 2.97, -12.517], [2.555, 3.572, -12.445], [-2.622, 11.168, -12.263], [-0.013, 4.634, -12.068], [-6.099, 6.265, -10.724], [-0.001, 6.307, -10.683], [-3.012, 6.201, -10.595], [2.988, 6.262, -10.57], [-3.087, 9.539, -10.263], [1.505, 3.407, -10.203], [-0.016, 9.503, -10.193], [-1.494, 3.406, -10.202], [-4.575, 8.491, -9.821], [0.006, 2.343, -9.866], [-1.558, 8.516, -9.859], [-3.038, 2.412, -9.805], [-4.569, 6.566, -9.509], [-0.008, 0.449, -9.488], [-1.53, 6.606, -9.467], [1.507, 6.619, -9.448], [-3.054, 10.809, -8.849], [1.494, 4.684, -8.815], [-4.578, 4.68, -8.829], [-1.497, 4.682, -8.82], [-6.084, 6.737, -8.116], [-0.007, 6.765, -8.105], [-3.046, 6.741, -8.089], [3.031, 6.745, -8.071], [3.03, 4.844, -7.423], [-1.526, 10.967, -7.43], [-3.041, 4.85, -7.42], [-0.002, 4.836, -7.42], [-4.566, 9.068, -7.088], [-0.0, 2.93, -7.1], [-3.04, 2.949, -7.08], [-1.525, 9.066, -7.1], [-6.078, 8.071, -6.802], [-3.046, 8.085, -6.795], [-1.522, 1.959, -6.783], [-0.003, 8.095, -6.787], [-3.04, 11.322, -6.268], [-4.564, 5.2, -6.265], [1.511, 5.205, -6.261], [-1.518, 5.204, -6.263], [-0.001, 7.616, -5.023], [-1.52, 1.487, -5.017], [-3.039, 7.618, -5.024], [-6.078, 7.614, -5.027], [-3.038, 10.878, -4.484], [-4.557, 4.751, -4.484], [1.519, 4.751, -4.484], [-1.519, 4.751, -4.484], [0.0, 3.757, -4.196], [-4.557, 9.885, -4.196], [-3.038, 3.757, -4.196], [-1.519, 9.885, -4.196], [0.0, 1.848, -3.866], [-4.557, 7.976, -3.866], [1.519, 7.976, -3.866], [-1.519, 7.976, -3.866], [-3.038, 12.213, -3.178], [-4.557, 6.085, -3.178], [1.519, 6.085, -3.178], [-1.519, 6.085, -3.178], [0.0, 8.141, -2.462], [-1.519, 2.013, -2.462], [-3.038, 8.141, -2.462], [-6.076, 8.141, -2.462], [0.0, 6.251, -1.775], [3.038, 6.251, -1.775], [-3.038, 6.251, -1.775], [-6.076, 6.251, -1.775], [0.0, 4.341, -1.445], [3.038, 4.341, -1.445], [-3.038, 4.341, -1.445], [-1.519, 10.469, -1.445], [0.0, 9.476, -1.156], [-1.519, 3.348, -1.156], [-3.038, 9.476, -1.156], [1.519, 3.348, -1.156], [0.0, 0.476, -0.616], [-4.557, 6.604, -0.616], [1.519, 6.604, -0.616], [-1.519, 6.604, -0.616], [0.0, 9.008, 0.616], [-1.519, 2.88, 0.616], [-3.038, 9.008, 0.616], [1.519, 2.88, 0.616], [0.0, 0.008, 1.156], [-4.557, 6.136, 1.156], [1.519, 6.136, 1.156], [-1.519, 6.136, 1.156], [0.0, 5.143, 1.445], [3.038, 5.143, 1.445], [-3.038, 5.143, 1.445], [-6.076, 5.143, 1.445], [0.0, 3.233, 1.775], [-4.557, 9.361, 1.775], [-3.038, 3.233, 1.775], [-1.519, 9.361, 1.775], [0.0, 1.343, 2.462], [-4.557, 7.471, 2.462], [1.519, 7.471, 2.462], [-1.519, 7.471, 2.462], [0.0, 9.527, 3.178], [-1.519, 3.399, 3.178], [-3.038, 9.527, 3.178], [1.519, 3.399, 3.178], [0.0, 7.636, 3.866], [-1.519, 1.509, 3.866], [-3.038, 7.636, 3.866], [-6.076, 7.636, 3.866], [0.0, 5.727, 4.196], [3.038, 5.727, 4.196], [-3.038, 5.727, 4.196], [-6.076, 5.727, 4.196], [-4.557, 4.734, 4.484], [-1.519, 4.734, 4.484], [-3.038, 10.861, 4.484], [1.519, 4.734, 4.484], [0.001, 1.868, 5.023], [-4.557, 7.994, 5.024], [1.52, 7.997, 5.017], [-1.518, 7.998, 5.027], [-4.555, 4.29, 6.269], [-1.511, 4.279, 6.262], [-3.031, 10.412, 6.266], [1.518, 4.281, 6.263], [0.003, 1.39, 6.787], [1.522, 7.526, 6.783], [-4.55, 7.528, 6.795], [-1.518, 7.541, 6.802], [3.04, 6.536, 7.08], [-6.07, 6.547, 7.099], [0.0, 6.555, 7.1], [-3.03, 6.544, 7.088], [0.002, 4.649, 7.42], [3.041, 4.635, 7.42], [-1.512, 10.774, 7.43], [-3.03, 4.641, 7.423], [-3.03, 2.74, 8.071], [-4.55, 8.872, 8.089], [0.007, 2.72, 8.104], [-1.512, 8.875, 8.116], [1.498, 4.802, 8.819], [-3.018, 10.933, 8.828], [-1.494, 4.801, 8.814], [-4.542, 4.804, 8.848], [-1.507, 2.866, 9.448], [1.53, 2.879, 9.468], [0.009, 9.037, 9.488], [-3.027, 9.047, 9.509], [3.038, 7.072, 9.806], [-6.038, 7.097, 9.858], [-0.006, 7.143, 9.866], [-3.021, 7.122, 9.821], [1.494, 6.079, 10.202], [-3.022, 12.237, 10.192], [-1.504, 6.078, 10.203], [-4.509, 6.075, 10.263], [-2.988, 3.224, 10.57], [-4.584, 9.411, 10.596], [0.002, 3.179, 10.683], [-1.496, 9.348, 10.724], [0.015, 4.854, 12.067], [-4.969, 4.449, 12.263], [-2.551, 5.918, 12.446], [-2.84, 11.582, 12.528], [2.294, 6.521, 12.518], [2.546, 3.784, 12.504], [0.032, 2.078, 12.499], [-5.051, 7.184, 12.541], [-2.545, 3.155, 12.519], [-0.228, 7.552, 12.487], [-2.622, 8.749, 12.563], [-4.18, 5.657, 14.634], [-1.647, 4.552, 14.646], [0.861, 3.507, 14.661], [0.663, 6.193, 14.658], [-1.916, 10.179, 14.751], [-1.554, 1.82, 14.728], [-4.223, 8.508, 14.745], [-6.655, 6.873, 14.734], [0.483, 8.997, 14.708], [3.181, 5.151, 14.77], [-1.802, 7.326, 14.736], [-3.386, 7.077, 16.908], [-3.504, 9.9, 16.983], [1.587, 4.871, 16.937], [-0.896, 5.965, 16.905], [-5.735, 5.443, 16.934], [3.947, 6.571, 16.962], [1.443, 7.624, 16.923], [-1.039, 8.753, 16.963], [-5.849, 8.244, 16.926], [-0.747, 3.215, 16.91], [-3.258, 4.291, 16.877], [-2.605, 8.532, 19.175], [-2.733, 11.317, 19.205], [2.352, 6.265, 19.171], [-0.142, 7.364, 19.156], [-4.952, 6.856, 19.12], [0.162, 1.857, 19.159], [-2.343, 2.909, 19.119], [-4.814, 4.038, 19.148], [2.5, 3.516, 19.178], [0.018, 4.609, 19.145], [-2.487, 5.708, 19.1]]}}, {"contact_face": "(100)", "contact_strains_percent": [-0.8, -1.7], "area_angstrom2": 74.5, "formula": "Ga64O96Pd70", "electron_barrier_eV": 1.41, "hole_barrier_eV": 2.78, "interface_energy_J_per_m2": 1.85, "k_mesh": [4, 2, 1], "largest_force_eV_per_angstrom": 0.107, "relaxation_settled": true, "thickest_mixed_layer_angstrom": 0.0, "contact_atoms": 70, "contact_atoms_over_3.6_angstrom_from_the_semiconductors": 50, "structure_from_the_learned_potential": {"lattice_angstrom": [[-6.077, 0.0, 0.0], [0.0, -12.256, 0.0], [1.507, 2.047, 36.781]], "species": ["Pd", "Pd", "Pd", "Pd", "Pd", "Pd", "Pd", "Pd", "Pd", "Pd", "Pd", "Pd", "Pd", "Pd", "Pd", "Pd", "Pd", "Pd", "Pd", "Pd", "O", "O", "O", "O", "Ga", "Ga", "Ga", "Ga", "O", "O", "O", "O", "Ga", "Ga", "Ga", "Ga", "O", "O", "O", "O", "O", "O", "O", "O", "Ga", "Ga", "Ga", "Ga", "O", "O", "O", "O", "Ga", "Ga", "Ga", "Ga", "O", "O", "O", "O", "O", "O", "O", "O", "Ga", "Ga", "Ga", "Ga", "O", "O", "O", "O", "Ga", "Ga", "Ga", "Ga", "O", "O", "O", "O", "O", "O", "O", "O", "Ga", "Ga", "Ga", "Ga", "O", "O", "O", "O", "Ga", "Ga", "Ga", "Ga", "O", "O", "O", "O", "O", "O", "O", "O", "Ga", "Ga", "Ga", "Ga", "O", "O", "O", "O", "Ga", "Ga", "Ga", "Ga", "O", "O", "O", "O", "O", "O", "O", "O", "Ga", "Ga", "Ga", "Ga", "O", "O", "O", "O", "Ga", "Ga", "Ga", "Ga", "O", "O", "O", "O", "O", "O", "O", "O", "Ga", "Ga", "Ga", "Ga", "O", "O", "O", "O", "Ga", "Ga", "Ga", "Ga", "O", "O", "O", "O", "O", "O", "O", "O", "Ga", "Ga", "Ga", "Ga", "O", "O", "O", "O", "Ga", "Ga", "Ga", "Ga", "O", "O", "O", "O", "Pd", "Pd", "Pd", "Pd", "Pd", "Pd", "Pd", "Pd", "Pd", "Pd", "Pd", "Pd", "Pd", "Pd", "Pd", "Pd", "Pd", "Pd", "Pd", "Pd", "Pd", "Pd", "Pd", "Pd", "Pd", "Pd", "Pd", "Pd", "Pd", "Pd", "Pd", "Pd", "Pd", "Pd", "Pd", "Pd", "Pd", "Pd", "Pd", "Pd", "Pd", "Pd", "Pd", "Pd", "Pd", "Pd", "Pd", "Pd", "Pd", "Pd"], "cartesian_positions_angstrom": [[-5.128, -10.383, -14.467], [-0.321, -7.91, -14.455], [-3.937, -6.694, -14.431], [-5.145, -4.241, -14.41], [-1.537, -5.481, -14.415], [-2.695, -9.141, -14.42], [-0.287, -1.814, -14.4], [-3.907, -0.58, -14.386], [-1.479, -11.639, -14.393], [-2.721, -2.987, -14.334], [-5.8, -6.197, -12.503], [-0.854, -9.733, -12.497], [-4.564, -8.538, -12.496], [-5.755, -12.239, -12.479], [-3.311, -10.927, -12.465], [-0.849, -3.696, -12.436], [-3.372, -4.796, -12.44], [-4.575, -2.363, -12.312], [-2.08, -1.29, -12.213], [-2.208, -7.4, -12.193], [-2.954, -5.98, -10.721], [-4.649, -12.01, -10.703], [-1.621, -12.121, -10.698], [-6.007, -6.014, -10.553], [-2.997, -2.697, -10.261], [-1.611, -8.812, -10.202], [-5.963, -2.754, -10.197], [-4.614, -8.899, -10.122], [-1.466, -3.723, -9.905], [-0.102, -9.846, -9.842], [-3.078, -9.88, -9.812], [-4.46, -3.766, -9.756], [-0.074, -11.784, -9.508], [-3.098, -11.806, -9.497], [-1.476, -5.64, -9.475], [-4.493, -5.675, -9.459], [-6.079, -1.44, -8.873], [-3.066, -1.437, -8.844], [-1.528, -7.552, -8.814], [-4.533, -7.572, -8.811], [-4.58, -11.633, -8.109], [-1.528, -11.642, -8.107], [-3.014, -5.507, -8.106], [-6.068, -5.507, -8.073], [-4.57, -1.282, -7.427], [-1.537, -1.283, -7.429], [0.006, -7.404, -7.403], [-3.022, -7.421, -7.402], [-1.529, -3.19, -7.127], [-6.065, -9.315, -7.098], [-3.029, -9.324, -7.079], [-4.57, -3.179, -7.073], [-1.506, -10.312, -6.794], [-3.05, -4.167, -6.795], [-4.55, -10.313, -6.787], [-0.011, -4.167, -6.78], [-4.545, -7.037, -6.261], [-3.048, -0.915, -6.268], [-1.512, -7.039, -6.257], [-0.014, -0.925, -6.275], [-4.558, -10.784, -5.022], [-3.038, -4.648, -5.029], [-1.516, -10.78, -5.025], [-0.004, -4.649, -5.019], [-4.557, -7.505, -4.484], [-3.038, -1.377, -4.484], [-1.519, -7.505, -4.484], [0.0, -1.377, -4.484], [-4.557, -2.371, -4.196], [-3.038, -8.498, -4.196], [-1.519, -2.371, -4.196], [0.0, -8.498, -4.196], [-4.557, -4.28, -3.866], [-3.038, -10.408, -3.866], [-1.519, -4.28, -3.866], [0.0, -10.408, -3.866], [-4.557, -6.171, -3.178], [-3.038, -0.043, -3.178], [-1.519, -6.171, -3.178], [0.0, -0.043, -3.178], [-4.557, -10.242, -2.462], [-3.038, -4.115, -2.462], [-1.519, -10.242, -2.462], [0.0, -4.115, -2.462], [-4.557, -12.133, -1.775], [-3.038, -6.005, -1.775], [-1.519, -12.133, -1.775], [0.0, -6.005, -1.775], [-4.557, -1.787, -1.445], [-3.038, -7.915, -1.445], [-1.519, -1.787, -1.445], [0.0, -7.915, -1.445], [-4.557, -8.908, -1.156], [-3.038, -2.78, -1.156], [-1.519, -8.908, -1.156], [0.0, -2.78, -1.156], [-4.557, -5.652, -0.616], [-3.038, -11.78, -0.616], [-1.519, -5.652, -0.616], [0.0, -11.78, -0.616], [-4.557, -9.376, 0.616], [-3.038, -3.248, 0.616], [-1.519, -9.376, 0.616], [0.0, -3.248, 0.616], [-4.557, -6.119, 1.156], [-3.038, -12.247, 1.156], [-1.519, -6.119, 1.156], [0.0, -12.247, 1.156], [-4.557, -0.985, 1.445], [-3.038, -7.113, 1.445], [-1.519, -0.985, 1.445], [0.0, -7.113, 1.445], [-4.557, -2.894, 1.775], [-3.038, -9.022, 1.775], [-1.519, -2.894, 1.775], [0.0, -9.022, 1.775], [-4.557, -4.785, 2.462], [-3.038, -10.913, 2.462], [-1.519, -4.785, 2.462], [0.0, -10.913, 2.462], [-4.557, -8.857, 3.178], [-3.038, -2.729, 3.178], [-1.519, -8.857, 3.178], [0.0, -2.729, 3.178], [-4.557, -10.747, 3.866], [-3.038, -4.619, 3.866], [-1.519, -10.747, 3.866], [0.0, -4.619, 3.866], [-4.557, -0.401, 4.196], [-3.038, -6.529, 4.196], [-1.519, -0.401, 4.196], [0.0, -6.529, 4.196], [-4.557, -7.522, 4.484], [-3.038, -1.394, 4.484], [-1.519, -7.522, 4.484], [0.0, -1.394, 4.484], [-4.558, -4.251, 5.029], [-3.038, -10.369, 5.022], [-1.515, -4.25, 5.019], [-0.003, -10.373, 5.024], [-4.55, -7.982, 6.269], [-3.05, -1.862, 6.261], [-1.507, -7.972, 6.276], [-0.007, -1.859, 6.257], [-1.508, -4.732, 6.78], [-3.044, -10.841, 6.788], [-4.545, -4.733, 6.795], [-0.011, -10.843, 6.793], [-3.025, -5.72, 7.071], [-4.565, -11.831, 7.078], [-1.529, -11.84, 7.095], [-6.066, -5.71, 7.128], [-4.573, -1.478, 7.401], [-1.526, -1.496, 7.403], [-6.061, -7.617, 7.43], [-3.028, -7.617, 7.427], [-1.526, -3.393, 8.074], [-6.07, -9.513, 8.106], [-4.581, -3.394, 8.106], [-3.019, -9.521, 8.11], [-3.064, -1.326, 8.809], [-6.068, -1.347, 8.814], [-4.532, -7.463, 8.846], [-1.522, -7.46, 8.873], [-3.101, -3.223, 9.458], [-0.04, -3.258, 9.475], [-4.506, -9.35, 9.498], [-1.453, -9.373, 9.506], [-3.128, -5.132, 9.754], [-4.521, -11.275, 9.812], [-1.423, -11.309, 9.836], [-0.046, -5.175, 9.91], [-2.986, -0.0, 10.12], [-1.625, -6.144, 10.196], [-5.99, -0.084, 10.197], [-4.589, -6.201, 10.26], [-1.584, -2.872, 10.549], [-5.986, -9.032, 10.695], [-2.955, -9.152, 10.71], [-4.636, -2.918, 10.722], [-5.375, -1.493, 12.194], [-5.49, -7.625, 12.217], [-3.012, -6.527, 12.31], [-4.212, -4.093, 12.442], [-0.648, -5.221, 12.433], [-4.249, -10.24, 12.459], [-1.825, -8.904, 12.473], [-3.003, -0.38, 12.493], [-0.645, -11.415, 12.496], [-1.774, -2.728, 12.501], [-4.857, -5.915, 14.336], [-0.019, -9.517, 14.39], [-3.668, -8.324, 14.383], [-4.878, -12.014, 14.416], [-1.217, -7.088, 14.4], [-6.043, -3.425, 14.417], [-2.437, -4.661, 14.41], [-3.642, -2.207, 14.434], [-1.176, -0.994, 14.453], [-2.445, -10.776, 14.465], [-4.27, -10.16, 16.405], [-1.823, -8.928, 16.397], [-5.46, -7.711, 16.384], [-3.044, -0.363, 16.407], [-0.612, -11.39, 16.409], [-4.252, -4.054, 16.393], [-1.807, -2.82, 16.41], [-5.453, -1.59, 16.424], [-3.047, -6.492, 16.382], [-0.606, -5.276, 16.387], [-2.429, -10.781, 18.392], [0.002, -9.555, 18.389], [-3.642, -8.33, 18.387], [-1.214, -0.973, 18.4], [-4.861, -12.005, 18.403], [-2.434, -4.655, 18.384], [0.002, -3.427, 18.392], [-3.638, -2.199, 18.399], [-1.211, -7.105, 18.378], [-4.857, -5.882, 18.382], [-0.611, -11.399, 20.396], [-4.248, -10.182, 20.383], [-1.8, -8.95, 20.374], [-5.468, -1.579, 20.395], [-3.026, -0.361, 20.399], [-0.618, -5.262, 20.357], [-4.264, -4.034, 20.373], [-1.821, -2.799, 20.391], [-5.457, -7.721, 20.369], [-3.025, -6.492, 20.374]]}, "structure_relaxed_in_r2scan": {"lattice_angstrom": [[-6.077, 0.0, 0.0], [0.0, -12.256, 0.0], [1.457, 1.998, 36.781]], "species": ["Pd", "Pd", "Pd", "Pd", "Pd", "Pd", "Pd", "Pd", "Pd", "Pd", "Pd", "Pd", "Pd", "Pd", "Pd", "Pd", "Pd", "Pd", "Pd", "Pd", "O", "O", "O", "O", "Ga", "Ga", "Ga", "Ga", "O", "O", "O", "O", "Ga", "Ga", "Ga", "Ga", "O", "O", "O", "O", "O", "O", "O", "O", "Ga", "Ga", "Ga", "Ga", "O", "O", "O", "O", "Ga", "Ga", "Ga", "Ga", "O", "O", "O", "O", "O", "O", "O", "O", "Ga", "Ga", "Ga", "Ga", "O", "O", "O", "O", "Ga", "Ga", "Ga", "Ga", "O", "O", "O", "O", "O", "O", "O", "O", "Ga", "Ga", "Ga", "Ga", "O", "O", "O", "O", "Ga", "Ga", "Ga", "Ga", "O", "O", "O", "O", "O", "O", "O", "O", "Ga", "Ga", "Ga", "Ga", "O", "O", "O", "O", "Ga", "Ga", "Ga", "Ga", "O", "O", "O", "O", "O", "O", "O", "O", "Ga", "Ga", "Ga", "Ga", "O", "O", "O", "O", "Ga", "Ga", "Ga", "Ga", "O", "O", "O", "O", "O", "O", "O", "O", "Ga", "Ga", "Ga", "Ga", "O", "O", "O", "O", "Ga", "Ga", "Ga", "Ga", "O", "O", "O", "O", "O", "O", "O", "O", "Ga", "Ga", "Ga", "Ga", "O", "O", "O", "O", "Ga", "Ga", "Ga", "Ga", "O", "O", "O", "O", "Pd", "Pd", "Pd", "Pd", "Pd", "Pd", "Pd", "Pd", "Pd", "Pd", "Pd", "Pd", "Pd", "Pd", "Pd", "Pd", "Pd", "Pd", "Pd", "Pd", "Pd", "Pd", "Pd", "Pd", "Pd", "Pd", "Pd", "Pd", "Pd", "Pd", "Pd", "Pd", "Pd", "Pd", "Pd", "Pd", "Pd", "Pd", "Pd", "Pd", "Pd", "Pd", "Pd", "Pd", "Pd", "Pd", "Pd", "Pd", "Pd", "Pd"], "cartesian_positions_angstrom": [[-5.093, -10.358, -14.468], [-0.305, -7.876, -14.462], [-3.915, -6.663, -14.454], [-5.115, -4.216, -14.425], [-1.505, -5.443, -14.45], [-2.674, -9.104, -14.432], [-0.248, -1.774, -14.411], [-3.863, -0.55, -14.397], [-1.451, -11.594, -14.395], [-2.684, -2.954, -14.334], [-5.776, -6.154, -12.507], [-0.82, -9.706, -12.491], [-4.539, -8.494, -12.501], [-5.692, -12.213, -12.48], [-3.284, -10.872, -12.446], [-0.836, -3.664, -12.441], [-3.359, -4.784, -12.443], [-4.545, -2.358, -12.321], [-2.041, -1.244, -12.226], [-2.184, -7.36, -12.215], [-2.952, -5.971, -10.72], [-4.673, -12.033, -10.669], [-1.644, -12.126, -10.678], [-6.018, -5.991, -10.548], [-3.001, -2.695, -10.274], [-1.626, -8.817, -10.217], [-5.963, -2.76, -10.203], [-4.641, -8.907, -10.133], [-1.472, -3.719, -9.896], [-0.121, -9.861, -9.837], [-3.099, -9.891, -9.836], [-4.46, -3.768, -9.748], [-0.098, -11.794, -9.499], [-3.122, -11.813, -9.489], [-1.478, -5.632, -9.469], [-4.496, -5.676, -9.471], [-6.09, -1.448, -8.857], [-3.074, -1.442, -8.834], [-1.533, -7.556, -8.819], [-4.542, -7.576, -8.813], [-4.589, -11.633, -8.099], [-1.539, -11.642, -8.099], [-3.018, -5.506, -8.104], [-6.074, -5.505, -8.067], [-4.576, -1.28, -7.429], [-1.543, -1.284, -7.433], [0.004, -7.399, -7.413], [-3.025, -7.416, -7.413], [-1.534, -3.188, -7.115], [-6.069, -9.31, -7.097], [-3.032, -9.32, -7.091], [-4.575, -3.176, -7.065], [-1.51, -10.302, -6.798], [-3.056, -4.162, -6.799], [-4.553, -10.303, -6.79], [-0.014, -4.162, -6.78], [-4.547, -7.05, -6.262], [-3.052, -0.924, -6.265], [-1.515, -7.052, -6.258], [-0.02, -0.932, -6.271], [-4.558, -10.769, -5.022], [-3.039, -4.636, -5.028], [-1.517, -10.765, -5.025], [-0.004, -4.64, -5.017], [-4.557, -7.505, -4.484], [-3.038, -1.377, -4.484], [-1.519, -7.505, -4.484], [0.0, -1.377, -4.484], [-4.557, -2.371, -4.196], [-3.038, -8.498, -4.196], [-1.519, -2.371, -4.196], [0.0, -8.498, -4.196], [-4.557, -4.28, -3.866], [-3.038, -10.408, -3.866], [-1.519, -4.28, -3.866], [0.0, -10.408, -3.866], [-4.557, -6.171, -3.178], [-3.038, -0.043, -3.178], [-1.519, -6.171, -3.178], [0.0, -0.043, -3.178], [-4.557, -10.242, -2.462], [-3.038, -4.115, -2.462], [-1.519, -10.242, -2.462], [0.0, -4.115, -2.462], [-4.557, -12.133, -1.775], [-3.038, -6.005, -1.775], [-1.519, -12.133, -1.775], [0.0, -6.005, -1.775], [-4.557, -1.787, -1.445], [-3.038, -7.915, -1.445], [-1.519, -1.787, -1.445], [0.0, -7.915, -1.445], [-4.557, -8.908, -1.156], [-3.038, -2.78, -1.156], [-1.519, -8.908, -1.156], [0.0, -2.78, -1.156], [-4.557, -5.652, -0.616], [-3.038, -11.78, -0.616], [-1.519, -5.652, -0.616], [0.0, -11.78, -0.616], [-4.557, -9.376, 0.616], [-3.038, -3.248, 0.616], [-1.519, -9.376, 0.616], [0.0, -3.248, 0.616], [-4.557, -6.119, 1.156], [-3.038, -12.247, 1.156], [-1.519, -6.119, 1.156], [0.0, -12.247, 1.156], [-4.557, -0.985, 1.445], [-3.038, -7.113, 1.445], [-1.519, -0.985, 1.445], [0.0, -7.113, 1.445], [-4.557, -2.894, 1.775], [-3.038, -9.022, 1.775], [-1.519, -2.894, 1.775], [0.0, -9.022, 1.775], [-4.557, -4.785, 2.462], [-3.038, -10.913, 2.462], [-1.519, -4.785, 2.462], [0.0, -10.913, 2.462], [-4.557, -8.857, 3.178], [-3.038, -2.729, 3.178], [-1.519, -8.857, 3.178], [0.0, -2.729, 3.178], [-4.557, -10.747, 3.866], [-3.038, -4.619, 3.866], [-1.519, -10.747, 3.866], [0.0, -4.619, 3.866], [-4.557, -0.401, 4.196], [-3.038, -6.529, 4.196], [-1.519, -0.401, 4.196], [0.0, -6.529, 4.196], [-4.557, -7.522, 4.484], [-3.038, -1.394, 4.484], [-1.519, -7.522, 4.484], [0.0, -1.394, 4.484], [-4.557, -4.264, 5.028], [-3.038, -10.386, 5.022], [-1.515, -4.259, 5.017], [-0.002, -10.39, 5.025], [-4.543, -7.974, 6.266], [-3.047, -1.849, 6.261], [-1.5, -7.966, 6.272], [-0.003, -1.847, 6.258], [-1.505, -4.736, 6.781], [-3.042, -10.85, 6.791], [-4.54, -4.736, 6.799], [-0.008, -10.851, 6.798], [-3.021, -5.723, 7.065], [-4.563, -11.834, 7.089], [-1.526, -11.844, 7.095], [-6.062, -5.711, 7.117], [-4.568, -1.482, 7.412], [-1.521, -1.499, 7.412], [-6.053, -7.615, 7.433], [-3.02, -7.618, 7.431], [-1.519, -3.393, 8.067], [-6.057, -9.51, 8.1], [-4.576, -3.392, 8.104], [-3.007, -9.521, 8.1], [-3.05, -1.321, 8.812], [-6.06, -1.342, 8.818], [-4.521, -7.456, 8.836], [-1.506, -7.451, 8.859], [-3.094, -3.22, 9.47], [-0.034, -3.264, 9.469], [-4.478, -9.341, 9.49], [-1.426, -9.36, 9.5], [-3.13, -5.128, 9.749], [-4.498, -11.263, 9.831], [-1.398, -11.292, 9.831], [-0.039, -5.177, 9.9], [-2.955, 0.01, 10.132], [-1.626, -6.135, 10.203], [-5.971, -0.079, 10.215], [-4.586, -6.203, 10.276], [-1.57, -2.906, 10.546], [-5.958, -9.023, 10.679], [-2.928, -9.131, 10.679], [-4.634, -2.922, 10.72], [-5.384, -1.525, 12.214], [-5.518, -7.65, 12.227], [-3.023, -6.524, 12.323], [-4.206, -4.098, 12.445], [-0.649, -5.23, 12.438], [-4.268, -10.276, 12.442], [-1.87, -8.922, 12.476], [-3.02, -0.397, 12.501], [-0.664, -11.43, 12.492], [-1.784, -2.736, 12.507], [-4.876, -5.93, 14.336], [-0.028, -9.544, 14.393], [-3.694, -8.335, 14.395], [-4.883, -12.033, 14.429], [-1.235, -7.11, 14.411], [-6.056, -3.442, 14.449], [-2.445, -4.667, 14.424], [-3.647, -2.22, 14.456], [-1.176, -1.008, 14.46], [-2.462, -10.781, 14.468], [-4.283, -10.171, 16.411], [-1.838, -8.937, 16.406], [-5.474, -7.727, 16.387], [-3.046, -0.372, 16.412], [-0.626, -11.394, 16.414], [-4.261, -4.077, 16.399], [-1.819, -2.832, 16.427], [-5.46, -1.607, 16.438], [-3.064, -6.51, 16.387], [-0.619, -5.295, 16.406], [-2.45, -10.796, 18.386], [-0.01, -9.568, 18.39], [-3.647, -8.34, 18.393], [-1.223, -0.978, 18.396], [-4.878, -12.018, 18.399], [-2.456, -4.674, 18.382], [-0.011, -3.44, 18.39], [-3.641, -2.207, 18.398], [-1.219, -7.118, 18.382], [-4.874, -5.903, 18.384], [-0.624, -11.411, 20.392], [-4.259, -10.2, 20.374], [-1.814, -8.967, 20.368], [-5.48, -1.587, 20.375], [-3.035, -0.371, 20.393], [-0.639, -5.274, 20.342], [-4.28, -4.05, 20.352], [-1.839, -2.804, 20.382], [-5.471, -7.743, 20.366], [-3.052, -6.51, 20.368]]}}, {"contact_face": "(100)", "contact_strains_percent": [6.8, 1.5], "area_angstrom2": 74.5, "formula": "Ga64O96Pd72", "electron_barrier_eV": 1.42, "hole_barrier_eV": 2.77, "interface_energy_J_per_m2": 1.79, "k_mesh": [4, 2, 1], "largest_force_eV_per_angstrom": 0.111, "relaxation_settled": true, "thickest_mixed_layer_angstrom": 0.0, "contact_atoms": 72, "contact_atoms_over_3.6_angstrom_from_the_semiconductors": 54, "structure_from_the_learned_potential": {"lattice_angstrom": [[-1.519, 6.128, 0.0], [-12.153, 0.0, 0.0], [2.162, 0.564, 37.521]], "species": ["Pd", "Pd", "Pd", "Pd", "Pd", "Pd", "Pd", "Pd", "Pd", "Pd", "Pd", "Pd", "Pd", "Pd", "Pd", "Pd", "Pd", "Pd", "O", "O", "O", "O", "Ga", "Ga", "Ga", "Ga", "O", "O", "O", "O", "Ga", "Ga", "Ga", "Ga", "O", "O", "O", "O", "O", "O", "O", "O", "Ga", "Ga", "Ga", "Ga", "O", "O", "O", "O", "Ga", "Ga", "Ga", "Ga", "O", "O", "O", "O", "O", "O", "O", "O", "Ga", "Ga", "Ga", "Ga", "O", "O", "O", "O", "Ga", "Ga", "Ga", "Ga", "O", "O", "O", "O", "O", "O", "O", "O", "Ga", "Ga", "Ga", "Ga", "O", "O", "O", "O", "Ga", "Ga", "Ga", "Ga", "O", "O", "O", "O", "O", "O", "O", "O", "Ga", "Ga", "Ga", "Ga", "O", "O", "O", "O", "Ga", "Ga", "Ga", "Ga", "O", "O", "O", "O", "O", "O", "O", "O", "Ga", "Ga", "Ga", "Ga", "O", "O", "O", "O", "Ga", "Ga", "Ga", "Ga", "O", "O", "O", "O", "O", "O", "O", "O", "Ga", "Ga", "Ga", "Ga", "O", "O", "O", "O", "Ga", "Ga", "Ga", "Ga", "O", "O", "O", "O", "O", "O", "O", "O", "Ga", "Ga", "Ga", "Ga", "O", "O", "O", "O", "Ga", "Ga", "Ga", "Ga", "O", "O", "O", "O", "Pd", "Pd", "Pd", "Pd", "Pd", "Pd", "Pd", "Pd", "Pd", "Pd", "Pd", "Pd", "Pd", "Pd", "Pd", "Pd", "Pd", "Pd", "Pd", "Pd", "Pd", "Pd", "Pd", "Pd", "Pd", "Pd", "Pd", "Pd", "Pd", "Pd", "Pd", "Pd", "Pd", "Pd", "Pd", "Pd", "Pd", "Pd", "Pd", "Pd", "Pd", "Pd", "Pd", "Pd", "Pd", "Pd", "Pd", "Pd", "Pd", "Pd", "Pd", "Pd", "Pd", "Pd"], "cartesian_positions_angstrom": [[-8.63, 1.947, -14.291], [-7.839, 4.628, -14.285], [-5.631, 1.172, -14.258], [-10.826, 5.354, -14.221], [-4.909, 3.903, -14.199], [-2.715, 0.479, -14.139], [-11.52, 2.689, -14.141], [-2.124, 3.302, -14.098], [-1.482, 5.986, -14.089], [-7.455, 0.246, -12.545], [-10.32, 1.1, -12.432], [-6.87, 2.908, -12.47], [-4.006, 2.132, -12.378], [-5.991, 5.416, -12.383], [-9.601, 3.74, -12.375], [-1.092, 1.647, -12.31], [-12.39, 4.389, -12.074], [-3.18, 4.723, -12.03], [-1.502, 0.223, -10.719], [-10.634, 0.027, -10.692], [-4.54, 0.34, -10.674], [-7.587, 0.119, -10.581], [-4.536, 3.428, -10.222], [-1.534, 3.389, -10.204], [-10.692, 3.382, -10.191], [-7.678, 3.381, -10.176], [-6.085, 2.45, -9.861], [-9.17, 2.35, -9.798], [-12.168, 2.341, -9.791], [-3.03, 2.408, -9.749], [-12.146, 0.436, -9.48], [-3.028, 0.496, -9.482], [-6.065, 0.515, -9.484], [-9.117, 0.434, -9.469], [-4.567, 4.725, -8.861], [-7.596, 4.702, -8.862], [-1.529, 4.691, -8.827], [-10.646, 4.673, -8.82], [-10.633, 0.608, -8.106], [-1.525, 0.614, -8.098], [-4.573, 0.63, -8.096], [-7.592, 0.622, -8.084], [-6.08, 4.851, -7.43], [-3.039, 4.845, -7.412], [-9.115, 4.85, -7.413], [-12.154, 4.835, -7.404], [-6.078, 2.946, -7.109], [-9.115, 2.944, -7.09], [-12.154, 2.935, -7.081], [-3.04, 2.948, -7.067], [-10.631, 1.947, -6.795], [-1.523, 1.949, -6.789], [-4.562, 1.96, -6.785], [-7.596, 1.959, -6.783], [-1.518, 5.219, -6.262], [-10.634, 5.218, -6.262], [-7.593, 5.206, -6.269], [-4.562, 5.211, -6.27], [-10.632, 1.478, -5.026], [-7.594, 1.479, -5.021], [-4.56, 1.477, -5.022], [-1.52, 1.473, -5.022], [-1.519, 4.751, -4.484], [-10.634, 4.751, -4.484], [-7.596, 4.751, -4.484], [-4.557, 4.751, -4.484], [-12.153, 3.757, -4.196], [-9.115, 3.757, -4.196], [-6.076, 3.757, -4.196], [-3.038, 3.757, -4.196], [-12.153, 1.848, -3.866], [-9.115, 1.848, -3.866], [-6.076, 1.848, -3.866], [-3.038, 1.848, -3.866], [-1.519, 6.085, -3.178], [-10.634, 6.085, -3.178], [-7.596, 6.085, -3.178], [-4.557, 6.085, -3.178], [-10.634, 2.013, -2.462], [-7.596, 2.013, -2.462], [-4.557, 2.013, -2.462], [-1.519, 2.013, -2.462], [-10.634, 0.123, -1.775], [-7.596, 0.123, -1.775], [-4.557, 0.123, -1.775], [-1.519, 0.123, -1.775], [-12.153, 4.341, -1.445], [-9.115, 4.341, -1.445], [-6.076, 4.341, -1.445], [-3.038, 4.341, -1.445], [-10.634, 3.348, -1.156], [-7.596, 3.348, -1.156], [-4.557, 3.348, -1.156], [-1.519, 3.348, -1.156], [-12.153, 0.476, -0.616], [-9.115, 0.476, -0.616], [-6.076, 0.476, -0.616], [-3.038, 0.476, -0.616], [-10.634, 2.88, 0.616], [-7.596, 2.88, 0.616], [-4.557, 2.88, 0.616], [-1.519, 2.88, 0.616], [-12.153, 0.008, 1.156], [-9.115, 0.008, 1.156], [-6.076, 0.008, 1.156], [-3.038, 0.008, 1.156], [-12.153, 5.143, 1.445], [-9.115, 5.143, 1.445], [-6.076, 5.143, 1.445], [-3.038, 5.143, 1.445], [-12.153, 3.233, 1.775], [-9.115, 3.233, 1.775], [-6.076, 3.233, 1.775], [-3.038, 3.233, 1.775], [-12.153, 1.343, 2.462], [-9.115, 1.343, 2.462], [-6.076, 1.343, 2.462], [-3.038, 1.343, 2.462], [-10.634, 3.399, 3.178], [-7.596, 3.399, 3.178], [-4.557, 3.399, 3.178], [-1.519, 3.399, 3.178], [-10.634, 1.509, 3.866], [-7.596, 1.509, 3.866], [-4.557, 1.509, 3.866], [-1.519, 1.509, 3.866], [-12.153, 5.727, 4.196], [-9.115, 5.727, 4.196], [-6.076, 5.727, 4.196], [-3.038, 5.727, 4.196], [-10.634, 4.734, 4.484], [-7.596, 4.734, 4.484], [-4.557, 4.734, 4.484], [-1.519, 4.734, 4.484], [-12.15, 1.882, 5.023], [-9.116, 1.88, 5.02], [-6.078, 1.88, 5.026], [-3.037, 1.885, 5.022], [-10.636, 4.279, 6.269], [-7.596, 4.268, 6.262], [-4.558, 4.266, 6.263], [-1.515, 4.274, 6.271], [-9.113, 1.397, 6.782], [-12.148, 1.397, 6.785], [-3.034, 1.408, 6.789], [-6.078, 1.409, 6.794], [-1.516, 0.408, 7.065], [-4.555, 0.422, 7.08], [-7.594, 0.412, 7.09], [-10.632, 0.41, 7.107], [-6.076, 4.65, 7.403], [-9.116, 4.634, 7.413], [-3.038, 4.638, 7.411], [-12.151, 4.633, 7.429], [-9.12, 2.734, 8.082], [-12.139, 2.727, 8.096], [-3.035, 2.743, 8.099], [-6.078, 2.749, 8.106], [-7.583, 4.812, 8.819], [-4.549, 4.792, 8.826], [-10.637, 4.782, 8.862], [-1.51, 4.76, 8.863], [-7.594, 2.923, 9.468], [-10.647, 2.843, 9.484], [-1.531, 2.863, 9.484], [-4.565, 2.921, 9.481], [-1.527, 0.95, 9.743], [-4.541, 1.014, 9.789], [-7.541, 1.005, 9.8], [-10.624, 0.909, 9.852], [-10.554, 6.104, 10.172], [-7.537, 6.104, 10.188], [-4.54, 6.098, 10.197], [-1.539, 6.063, 10.216], [-9.125, 3.242, 10.58], [-12.17, 3.013, 10.678], [-6.077, 3.33, 10.693], [-3.054, 3.137, 10.72], [-2.881, 4.766, 12.036], [-5.816, 5.108, 12.082], [-3.44, 1.716, 12.314], [-8.602, 5.755, 12.379], [-12.217, 4.072, 12.386], [-0.532, 1.231, 12.375], [-9.82, 0.452, 12.471], [-6.35, 2.266, 12.435], [-9.209, 3.112, 12.541], [-4.566, 3.508, 14.099], [-2.411, 0.066, 14.106], [-5.169, 0.681, 14.151], [-1.814, 2.885, 14.146], [-13.299, 5.591, 14.201], [-7.375, 4.138, 14.228], [-11.051, 2.192, 14.256], [-10.364, 4.862, 14.285], [-8.057, 1.419, 14.293], [-3.496, 1.785, 16.007], [-6.278, 2.448, 16.032], [-9.228, 3.164, 16.035], [-12.221, 3.87, 16.015], [-2.894, 4.527, 16.021], [-5.643, 5.177, 16.032], [-8.48, 5.855, 16.035], [-9.947, 0.455, 16.018], [-0.708, 1.141, 16.009], [-4.59, 3.477, 17.909], [-7.439, 4.168, 17.865], [-10.357, 4.876, 17.796], [-13.251, 5.556, 17.827], [-2.412, 0.083, 17.889], [-5.236, 0.759, 17.895], [-8.121, 1.457, 17.816], [-11.049, 2.157, 17.796], [-1.769, 2.814, 17.862], [-5.687, 5.182, 19.731], [-8.607, 5.892, 19.663], [-9.933, 0.454, 19.62], [-0.599, 1.116, 19.664], [-3.473, 1.772, 19.73], [-6.406, 2.474, 19.712], [-9.29, 3.172, 19.633], [-12.11, 3.846, 19.638], [-2.788, 4.501, 19.698], [-5.297, 0.766, 21.492], [-8.247, 1.483, 21.499], [-11.027, 2.146, 21.524], [-1.658, 2.788, 21.517], [-4.576, 3.473, 21.505], [-7.568, 4.204, 21.491], [-10.402, 4.882, 21.498], [-13.148, 5.532, 21.506], [-2.3, 0.059, 21.508]]}, "structure_relaxed_in_r2scan": {"lattice_angstrom": [[-1.519, 6.128, 0.0], [-12.153, 0.0, 0.0], [2.128, 0.582, 37.488]], "species": ["Pd", "Pd", "Pd", "Pd", "Pd", "Pd", "Pd", "Pd", "Pd", "Pd", "Pd", "Pd", "Pd", "Pd", "Pd", "Pd", "Pd", "Pd", "O", "O", "O", "O", "Ga", "Ga", "Ga", "Ga", "O", "O", "O", "O", "Ga", "Ga", "Ga", "Ga", "O", "O", "O", "O", "O", "O", "O", "O", "Ga", "Ga", "Ga", "Ga", "O", "O", "O", "O", "Ga", "Ga", "Ga", "Ga", "O", "O", "O", "O", "O", "O", "O", "O", "Ga", "Ga", "Ga", "Ga", "O", "O", "O", "O", "Ga", "Ga", "Ga", "Ga", "O", "O", "O", "O", "O", "O", "O", "O", "Ga", "Ga", "Ga", "Ga", "O", "O", "O", "O", "Ga", "Ga", "Ga", "Ga", "O", "O", "O", "O", "O", "O", "O", "O", "Ga", "Ga", "Ga", "Ga", "O", "O", "O", "O", "Ga", "Ga", "Ga", "Ga", "O", "O", "O", "O", "O", "O", "O", "O", "Ga", "Ga", "Ga", "Ga", "O", "O", "O", "O", "Ga", "Ga", "Ga", "Ga", "O", "O", "O", "O", "O", "O", "O", "O", "Ga", "Ga", "Ga", "Ga", "O", "O", "O", "O", "Ga", "Ga", "Ga", "Ga", "O", "O", "O", "O", "O", "O", "O", "O", "Ga", "Ga", "Ga", "Ga", "O", "O", "O", "O", "Ga", "Ga", "Ga", "Ga", "O", "O", "O", "O", "Pd", "Pd", "Pd", "Pd", "Pd", "Pd", "Pd", "Pd", "Pd", "Pd", "Pd", "Pd", "Pd", "Pd", "Pd", "Pd", "Pd", "Pd", "Pd", "Pd", "Pd", "Pd", "Pd", "Pd", "Pd", "Pd", "Pd", "Pd", "Pd", "Pd", "Pd", "Pd", "Pd", "Pd", "Pd", "Pd", "Pd", "Pd", "Pd", "Pd", "Pd", "Pd", "Pd", "Pd", "Pd", "Pd", "Pd", "Pd", "Pd", "Pd", "Pd", "Pd", "Pd", "Pd"], "cartesian_positions_angstrom": [[-8.593, 1.922, -14.293], [-7.808, 4.616, -14.295], [-5.611, 1.168, -14.246], [-10.778, 5.329, -14.244], [-4.907, 3.902, -14.207], [-2.692, 0.477, -14.126], [-11.511, 2.666, -14.125], [-2.128, 3.28, -14.092], [-1.435, 5.966, -14.101], [-7.434, 0.212, -12.524], [-10.227, 1.063, -12.424], [-6.834, 2.889, -12.462], [-3.99, 2.121, -12.338], [-5.952, 5.406, -12.367], [-9.56, 3.711, -12.386], [-1.035, 1.627, -12.285], [-12.347, 4.402, -12.072], [-3.163, 4.742, -12.046], [-1.51, 0.224, -10.703], [-10.645, 0.027, -10.68], [-4.545, 0.348, -10.661], [-7.59, 0.14, -10.557], [-4.554, 3.462, -10.246], [-1.543, 3.404, -10.23], [-10.701, 3.387, -10.206], [-7.693, 3.395, -10.194], [-6.095, 2.465, -9.866], [-9.182, 2.355, -9.792], [-12.181, 2.343, -9.791], [-3.046, 2.421, -9.772], [-12.152, 0.441, -9.471], [-3.036, 0.515, -9.472], [-6.07, 0.534, -9.479], [-9.123, 0.441, -9.466], [-4.576, 4.737, -8.855], [-7.604, 4.71, -8.855], [-1.539, 4.692, -8.823], [-10.651, 4.677, -8.814], [-10.641, 0.615, -8.099], [-1.532, 0.625, -8.092], [-4.58, 0.644, -8.089], [-7.598, 0.635, -8.074], [-6.087, 4.861, -7.438], [-3.046, 4.855, -7.42], [-9.118, 4.862, -7.422], [-12.157, 4.844, -7.411], [-6.083, 2.958, -7.103], [-9.12, 2.957, -7.083], [-12.157, 2.945, -7.079], [-3.044, 2.957, -7.074], [-10.634, 1.962, -6.797], [-1.526, 1.965, -6.79], [-4.566, 1.977, -6.786], [-7.6, 1.976, -6.783], [-1.523, 5.21, -6.261], [-10.638, 5.212, -6.259], [-7.597, 5.202, -6.266], [-4.567, 5.204, -6.268], [-10.634, 1.491, -5.026], [-7.594, 1.494, -5.02], [-4.56, 1.492, -5.023], [-1.522, 1.488, -5.023], [-1.519, 4.751, -4.484], [-10.634, 4.751, -4.484], [-7.596, 4.751, -4.484], [-4.557, 4.751, -4.484], [-12.153, 3.757, -4.196], [-9.115, 3.757, -4.196], [-6.076, 3.757, -4.196], [-3.038, 3.757, -4.196], [-12.153, 1.848, -3.866], [-9.115, 1.848, -3.866], [-6.076, 1.848, -3.866], [-3.038, 1.848, -3.866], [-1.519, 6.085, -3.178], [-10.634, 6.085, -3.178], [-7.596, 6.085, -3.178], [-4.557, 6.085, -3.178], [-10.634, 2.013, -2.462], [-7.596, 2.013, -2.462], [-4.557, 2.013, -2.462], [-1.519, 2.013, -2.462], [-10.634, 0.123, -1.775], [-7.596, 0.123, -1.775], [-4.557, 0.123, -1.775], [-1.519, 0.123, -1.775], [-12.153, 4.341, -1.445], [-9.115, 4.341, -1.445], [-6.076, 4.341, -1.445], [-3.038, 4.341, -1.445], [-10.634, 3.348, -1.156], [-7.596, 3.348, -1.156], [-4.557, 3.348, -1.156], [-1.519, 3.348, -1.156], [-12.153, 0.476, -0.616], [-9.115, 0.476, -0.616], [-6.076, 0.476, -0.616], [-3.038, 0.476, -0.616], [-10.634, 2.88, 0.616], [-7.596, 2.88, 0.616], [-4.557, 2.88, 0.616], [-1.519, 2.88, 0.616], [-12.153, 0.008, 1.156], [-9.115, 0.008, 1.156], [-6.076, 0.008, 1.156], [-3.038, 0.008, 1.156], [-12.153, 5.143, 1.445], [-9.115, 5.143, 1.445], [-6.076, 5.143, 1.445], [-3.038, 5.143, 1.445], [-12.153, 3.233, 1.775], [-9.115, 3.233, 1.775], [-6.076, 3.233, 1.775], [-3.038, 3.233, 1.775], [-12.153, 1.343, 2.462], [-9.115, 1.343, 2.462], [-6.076, 1.343, 2.462], [-3.038, 1.343, 2.462], [-10.634, 3.399, 3.178], [-7.596, 3.399, 3.178], [-4.557, 3.399, 3.178], [-1.519, 3.399, 3.178], [-10.634, 1.509, 3.866], [-7.596, 1.509, 3.866], [-4.557, 1.509, 3.866], [-1.519, 1.509, 3.866], [-12.153, 5.727, 4.196], [-9.115, 5.727, 4.196], [-6.076, 5.727, 4.196], [-3.038, 5.727, 4.196], [-10.634, 4.734, 4.484], [-7.596, 4.734, 4.484], [-4.557, 4.734, 4.484], [-1.519, 4.734, 4.484], [-12.15, 1.864, 5.023], [-9.116, 1.863, 5.021], [-6.077, 1.865, 5.026], [-3.036, 1.868, 5.023], [-10.631, 4.283, 6.267], [-7.591, 4.273, 6.26], [-4.553, 4.273, 6.262], [-1.51, 4.28, 6.269], [-9.109, 1.381, 6.784], [-12.143, 1.38, 6.786], [-3.03, 1.392, 6.791], [-6.075, 1.396, 6.798], [-1.512, 0.399, 7.074], [-4.552, 0.411, 7.079], [-7.59, 0.4, 7.085], [-10.627, 0.398, 7.104], [-6.071, 4.641, 7.411], [-9.111, 4.623, 7.423], [-3.03, 4.629, 7.42], [-12.142, 4.623, 7.438], [-9.11, 2.722, 8.076], [-12.128, 2.714, 8.091], [-3.023, 2.731, 8.094], [-6.068, 2.742, 8.101], [-7.575, 4.808, 8.816], [-4.535, 4.793, 8.824], [-10.624, 4.774, 8.855], [-1.497, 4.748, 8.855], [-7.584, 2.915, 9.468], [-10.637, 2.823, 9.482], [-1.517, 2.843, 9.475], [-4.554, 2.916, 9.474], [-1.508, 0.937, 9.769], [-4.526, 1.014, 9.79], [-7.526, 1.001, 9.797], [-10.613, 0.893, 9.864], [-10.536, 6.09, 10.192], [-7.524, 6.099, 10.207], [-4.53, 6.084, 10.228], [-1.521, 6.025, 10.244], [-9.118, 3.221, 10.559], [-12.16, 3.008, 10.665], [-6.06, 3.332, 10.682], [-3.042, 3.132, 10.707], [-2.892, 4.742, 12.05], [-5.855, 5.084, 12.079], [-3.499, 1.729, 12.293], [-8.632, 5.77, 12.398], [-12.253, 4.077, 12.373], [-0.539, 1.234, 12.345], [-9.84, 0.462, 12.472], [-6.441, 2.29, 12.428], [-9.216, 3.134, 12.529], [-4.607, 3.52, 14.113], [-2.398, 0.077, 14.101], [-5.167, 0.691, 14.141], [-1.833, 2.879, 14.134], [-13.29, 5.582, 14.213], [-7.412, 4.153, 14.258], [-11.063, 2.187, 14.248], [-10.384, 4.862, 14.299], [-8.079, 1.431, 14.304], [-3.498, 1.788, 16.003], [-6.3, 2.447, 16.042], [-9.256, 3.164, 16.05], [-12.227, 3.861, 16.026], [-2.896, 4.528, 16.02], [-5.648, 5.186, 16.036], [-8.499, 5.865, 16.046], [-9.956, 0.457, 16.031], [-0.705, 1.146, 16.01], [-4.601, 3.485, 17.886], [-7.462, 4.172, 17.853], [-10.375, 4.878, 17.806], [-13.257, 5.561, 17.823], [-2.406, 0.089, 17.868], [-5.238, 0.762, 17.872], [-8.133, 1.458, 17.824], [-11.05, 2.154, 17.812], [-1.774, 2.82, 17.854], [-5.687, 5.184, 19.692], [-8.6, 5.891, 19.648], [-9.94, 0.451, 19.616], [-0.613, 1.116, 19.644], [-3.49, 1.781, 19.686], [-6.412, 2.476, 19.676], [-9.305, 3.173, 19.629], [-12.133, 3.847, 19.632], [-2.801, 4.503, 19.675], [-5.289, 0.771, 21.447], [-8.244, 1.489, 21.461], [-11.045, 2.149, 21.498], [-1.684, 2.791, 21.487], [-4.587, 3.477, 21.463], [-7.566, 4.197, 21.455], [-10.414, 4.879, 21.466], [-13.166, 5.538, 21.48], [-2.316, 0.075, 21.469]]}}], "notes_on_the_results": {"notes": ["the valence edge is the highest level on the k-mesh, without spin–orbit coupling, so the gap and the hole barrier may be a little over this method's converged values"]}, "run_times": ["structure search with the learned potential PET-MAD, 4 runs (226 to 232 atoms): 952 to 1,357 s each on 16 vCPUs (AMD EPYC).", "r²SCAN relaxation, 4 runs (226 to 232 atoms): 575 to 645 s each on 16 vCPUs (AMD EPYC, Intel Xeon).", "r²SCAN single point (226 atoms): 632 s on 60 vCPUs (AMD EPYC).", "r²SCAN single point (226 atoms): 315 s on 60 vCPUs (AMD EPYC).", "r²SCAN single point, 2 runs (230 to 232 atoms): 324 to 456 s each on 16 vCPUs (AMD EPYC, Intel Xeon)."]}